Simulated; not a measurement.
{"formula": "Au3Ga", "space_group": "Imm2", "property": "optical response and colour of a metal", "method": {"name": "r²SCAN", "program": "dft", "known_error": "In our tests on 21 metals, its reflectance near 633 nm missed the measured one by 4 percentage points in the median, but by 19 to 28 in copper, TiN and AuAl₂, and in an earlier test by 38 in VN."}, "notes": ["The spectrum is that of independent particles, without local fields or spin–orbit coupling. The free electrons' damping isn't calculated, but taken as 0.1 eV. The transitions between bands are smeared by 0.1 eV, and their lifetimes, which would smooth peaks and dips, are left out.", "A reflectance is a flat surface's at normal incidence, and the colour is that of its mirror reflection in daylight. They and ε are means over polarisations. The film is free-standing and has that mean ε, and the sunlight is AM1.5G. The sphere is far smaller than the wavelength, and a value for a range is a mean over photon energy.", "r²SCAN puts the filled d bands of Au too high, so any transitions from them begin too low, in a true metal by some tenths of an eV.", "The lowest plasmon is taken as the first energy at which ε₁ rises through zero with an ε₂ under 2, or under 5 if that zero is sharp."], "structure": {"cell": {"a": 2.878, "b": 9.061, "c": 5.338}, "sites": [["Au", "2a", 0, 0, 0], ["Au", "4d", 0, 0.2214, 0.4004], ["Ga", "2b", 0, 0.5, 0.0713]], "relaxed_in": "r²SCAN", "starting_structure": "a calculated one from the Alexandria database"}, "values": {"unscreened_plasma_energy_of_free_electrons_eV": 7.25, "least_unscreened_plasma_energy_over_polarisations_eV": 7.05, "polarisation_of_plasmon_and_onset": "none, as they are those of the mean ε", "lowest_plasmon_eV": null, "interband_onset_eV": null, "reflectance_percent": {"450 nm": 58, "550 nm": 66, "633 nm": 75, "650 nm": 76}, "permittivity_at_633_nm": {"ε1": -15, "ε2": 13}, "interband_ε2": {"0.5 eV": 55, "0.75 eV": 56, "1 eV": 37, "1.25 eV": 30, "1.5 eV": 22, "2 eV": 11, "3 eV": 8.8, "5 eV": 5.3}, "plasmonic_quality_−ε1/ε2_at_633_nm": 1.2, "colour_CIELAB": {"L*": 86, "a*": 1, "b*": 8, "C*": 8}, "sunlight_absorbed_by_an_opaque_piece_percent": 25, "daylight_through_a_10_nm_film_percent": 30, "width_of_hyperbolic_range_eV": 0.0, "absorption_of_a_small_sphere_in_water_um2_per_um3": {"400 to 700 nm": 20, "700 to 1350 nm": 2.5}, "mean_interband_ε2_from_800_to_2500_nm": 41}, "ground_state": {"method": "r²SCAN", "program": "dft", "energy_above_hull_meV_per_atom": 57, "magnetic_order": "none"}, "notes_on_the_results": {"notes": ["The free electrons' plasma energy is 7.25 eV (7.4 along a, 7.2 along b and 7.1 along c). The mean ε₁ first rises through zero at 5.63 eV, but with an ε₂ of 5.1 that is too damped to count as a plasmon. The mean ε has no plasmon up to 23 eV.", "Up to 8 eV, the mean ε₂ of the transitions between bands has a local peak of 68 at 0.6 eV. It is already over 1 at 0.3 eV, the lowest energy that is looked at, so no onset is given.", "At 633 nm, depending on the polarisation, it reflects 74% along a, 74% along b and 76% along c, a contrast of 2 points.", "The absorption of a small sphere of it in water has no strong, clear peak between 0.5 and 5 eV, but rises to 78 μm² per μm³ by 5 eV. The sphere's plasmon needs ε₁ near −3.5 and a small ε₂.", "From 4.90 eV to 6.52 eV, ε₁ is negative for one polarisation and positive for another. But to count as hyperbolic it has to be larger in size than ε₂ in both, and no such range is 0.05 eV wide. Within that stretch it comes nearest at 5.39 eV, where ε is 0.86 + 5.0i along a, −0.85 + 5.0i along b and −0.58 + 5.3i along c.", "The remaining notes are on the crystal's structure and ground state.", "Another structure of this formula, one from Alexandria in space group Cmcm, lies 34 meV per atom below the crystal."]}, "run_times": {"this_property": ["r²SCAN single point with independent-particle optics (4 atoms, 960 k-points, 480-point k-mesh for the optics, 58 bands, k·p interpolation between the k-points): 65 s on 4 vCPUs (Intel Xeon)."]}}